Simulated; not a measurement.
{"formula": "NiGe", "space_group": "Pnma", "property": "electric field gradients and quadrupole couplings", "method": {"name": "r²SCAN", "program": "our DFT code", "known_error": "In our tests on 74 crystals, 83 quadrupole couplings of various elements lay typically 10% from the measured ones, and within 25% four times in five, though small ones can be far off."}, "notes": ["The gradients are for atoms at rest. Vzz is the tensor's principal value of largest size. A coupling is the size of eQVzz/h, for the isotope's tabulated quadrupole moment Q (Stone, IAEA, INDC(NDS)-0833, 2021).", "The gradient at Ni is less sure than the known error says. In our repeats of gradients over 0.3 × 10²¹ V/m² that passed our other checks, our DFT code's and VASP's sizes differed by over a quarter at 17 of 48 sites of Ni and 12 of 44 of Ir, against 4% of all others."], "caution": "Some of these results are doubtful; see the notes after them.", "values": {"sites": {"Ni": {"Vzz_1e21_V_per_m2": -1.57, "asymmetry": 0.49, "isotope": "61Ni", "quadrupole_coupling_size_MHz": 6.13, "highest_NQR_line_MHz": 3.19}, "Ge": {"Vzz_1e21_V_per_m2": 6.34, "asymmetry": 0.88, "Vzz_axis": "at 88° to its shortest bond (to Ni)", "isotope": "73Ge", "quadrupole_coupling_size_MHz": 30.1, "highest_NQR_line_MHz": 4.68}}}, "structure": {"cell": {"a": 5.295, "b": 3.464, "c": 5.794}, "sites": [["Ni", "4c", 0.0053, 0.25, 0.1925], ["Ge", "4c", 0.1904, 0.25, 0.5869]], "relaxed_in": "r²SCAN", "starting_structure": "a measured one from the Crystallography Open Database"}, "ground_state": {"method": "r²SCAN", "program": "our DFT code", "energy_above_hull_meV_per_atom": 0, "magnetic_order": "none"}, "notes_on_the_results": {"notes": ["By Löwdin's projections, Ge's p orbital along the axis of Vzz holds 0.91 electrons, and the two across it 1.00 each on average. These counts move charge from anions to cations, so they compare only between sites with like neighbours, and to about 0.03 electron. So small an imbalance says little about the gradient.", "At Ni, a coarser mesh of k-points may change the gradient by up to a quarter, or by 0.04 × 10²¹ V/m² where it is small.", "Where the asymmetry is near 1, Vzz's sign and axis say little."]}, "run_times": {"this_property": ["Our DFT code, r²SCAN single point with electric field gradients, 2 runs (8 atoms): 19 s (1,728 k-points) and 38 s (3,520 k-points) on 16 vCPUs (AMD EPYC).", "Our DFT code, r²SCAN single point (8 atoms, 840 k-points): 66 s on 4 vCPUs (Intel Xeon).", "Together these used 20 vCPU-minutes."]}}